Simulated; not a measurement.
{"formula": "MgTiO3", "space_group": "R3c", "property": "electric field gradients and quadrupole couplings", "method": {"name": "r²SCAN", "program": "dft", "known_error": "In our tests on 74 crystals, 83 quadrupole couplings of various elements lay typically 10% from the measured ones, and within 25% four times in five, though small ones can be far off."}, "notes": ["The gradients are for atoms at rest. Vzz is the tensor's principal value of largest size. A coupling is the size of eQVzz/h, for the isotope's tabulated quadrupole moment Q (Stone, IAEA, INDC(NDS)-0833, 2021).", "The remaining notes are on the crystal's structure and ground state.", "In a wide-gap oxide of Ti, V, Nb, Ta, Mo or W, the gap in r²SCAN is typically 0 to 15% below the measured edge of absorption, by our tests."], "caution": "Some of these results are doubtful; see the notes after them.", "structure": {"cell": {"a": 5.069, "c": 13.743}, "sites": [["Mg", "6a", 0, 0, 0], ["Ti", "6a", 0, 0, 0.2141], ["O", "18b", 0.0425, 0.3465, 0.2734]], "relaxed_in": "r²SCAN", "starting_structure": "a calculated one from the Materials Cloud three-dimensional crystals database, as copied in the data set Massive Atomic Diversity"}, "values": {"sites": {"Mg": {"Vzz_1e21_V_per_m2": 0.6, "asymmetry": 0.0, "isotope": "25Mg", "quadrupole_coupling_size_MHz": 2.86, "highest_NQR_line_MHz": 0.859}, "Ti": {"Vzz_1e21_V_per_m2": 2.7, "asymmetry": 0.0, "Vzz_axis": "along c", "isotope": "49Ti", "quadrupole_coupling_size_MHz": 16.1, "highest_NQR_line_MHz": 3.45}, "O": {"Vzz_1e21_V_per_m2": 2.3, "asymmetry": 0.85, "isotope": "17O", "quadrupole_coupling_size_MHz": 1.42, "highest_NQR_line_MHz": 0.385}}}, "ground_state": {"method": "r²SCAN", "program": "dft", "energy_above_hull_meV_per_atom": 21, "magnetic_order": "none"}, "notes_on_the_results": {"notes": ["Where the asymmetry is near 1, Vzz's sign and axis say little.", "The remaining notes are on the crystal's structure and ground state.", "The crystal lies 21 meV per atom above another structure of this formula, a measured one (COD 9003758) in space group R-3."]}, "run_times": {"this_property": ["r²SCAN single point with electric field gradients (10 atoms, 432 k-points): 16 s on 4 vCPUs (Intel Xeon)."]}}